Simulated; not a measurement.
{"film": "amorphous In–Ga–Zn oxide (In:Ga:Zn = 2:3:1)", "defect": "one H in an oxygen vacancy", "method": "Plane-wave PAW DFT in VASP 6.6.1, with the potentials In_d, Ga_d_GW, Zn, O and H, at 450 eV, in a periodic amorphous cell of about 72 metal atoms, made self-consistent at the one k-point (¼, ¼, ¼). Each run begins with a rough one in PBEsol, which in a charged cell gives a BRMIX warning, as it starts from neutral atoms. Every run is a single point at a structure that r²SCAN relaxed in our DFT code, in a cell that a learned potential had quenched. A defect's structure is a minimum from a search about one site. It needn't be the lowest there, nor its charge the stable one. The cell has one defect for about 100 O, and a uniform background cancels any charge. Its O are matched to the perfect film's by the least movement, which also names any vacant site, and a distance from the defect is from the nearest of that site and its H. r²SCAN and LAK are meta-GGAs, and HSE06 is a screened hybrid. A quadrupole coupling, as NMR sees it, is C_Q = eQV_zz/h, where V_zz is the largest principal value in size of the electric field gradient at the nucleus, with the atoms at rest and no spin. η is that tensor's asymmetry, from 0 to 1, and near 1 the sign of C_Q means little. Q is 2.85783 for ²H, −25.58 for ¹⁷O, 772 for ¹¹⁵In, 107 for ⁷¹Ga and 122 for ⁶⁷Zn, in mb (Pyykkö, Mol. Phys. 116, 1328, 2018), the last good to 8%. The cores are frozen, so their polarisation is left out. The atoms described are any H, any hydroxyl's O, the nearest metal to any H on metal and, where electrons are trapped, the nearby metal or pair of metals whose spheres gain most s electrons in r²SCAN. Beside an H, those must also match the metals that hold the electrons in our DFT code. If that leaves no O or no metal, the most changed one is added, which is that within 4 Å whose 1s level the defect moves most, up or down. In, Ga and Zn count as bonded to O within 2.65, 2.35 and 2.5 Å, and to H within 2.45, 2.2 and 2.25, and H to O within 1.3.", "film's_making": "The film is modelled by 8 cubic, periodic and stoichiometric cells of 174 atoms, with no surface and no hydrogen of their own. A learned potential cooled each from a melt, at 10 K/ps from 1,900 to 700 K, at no pressure. r²SCAN relaxed the cells to zero pressure, though a cube keeps a shear stress of about 1 GPa, and aged them: it put a vacancy (neutral, and +2) or a proton at each O, or a hydride beside each metal atom, relaxed, undid that and relaxed again, and kept any form that was over 0.04 eV lower with no O–O or metal–metal bond. A wider search can still find lower ones. A sputtered or ALD film isn't made so, and its structure may differ.", "known_errors": "Against PySCF's r²SCAN with all electrons in 11 small molecules, the gradients at In, Ga and Zn were on average 10 to 12% too small with the usual potentials, and 2 to 4% with semicore ones, which free the next s and p shells. With either they were about 4% too small at O, and 3% too large at H. In four cells of amorphous InGaZnO₄, semicore potentials raised In's by 10%, Ga's by 9% and Zn's by 4%. No value here is corrected for that. In five defects' cells with the usual potentials, a cutoff of 600 eV or four k-points moved an element's in r²SCAN by under 1% on average. No larger cell was tried, and no second code has repeated a film.", "lab_check": "Against seven measured couplings of Zn, Ga and O in crystalline oxides and hydroxides, r²SCAN's median miss was 20%, which misses our bar of 15%, LAK's 20% and HSE06's 18%. r²SCAN's were 20 to 26% too small at three Ga, 43% at the one Zn, and up to 17% too large at three O. With semicore potentials, which we tried afterwards, its median miss was 18%. We found none at In or H, or in a film.", "series": "Quadrupole couplings: single H atoms in oxygen vacancies in amorphous In–Ga–Zn oxide (In:Ga:Zn = 2:3:1)", "cell": {"name": "cell 6, site 72", "atoms_with_no_defect": "In24 Ga36 Zn12 O102", "side_Å": 13.13, "film's_density_g/cm³": 5.81}, "charge": "+1", "hydrogen_is": "H on metal", "metals_about_the_vacant_site_in_the_perfect_film": "InGa2", "atoms_within_4_Å_of_the_defect_or_described_below,_by_their_numbers_in_this_cell,_xyz_in_Å": "the vacant site: -0.07 0.04 0.23; H 173: 0.00 0.00 0.00; Ga 46: -0.39 0.70 -1.40; In 16: 1.93 -0.77 0.86; O 85: 0.29 -1.51 2.02; Ga 54: -1.53 -1.49 1.51; O 116: -1.02 2.38 -1.00; O 151: 2.22 -1.27 -1.16; O 78: 1.07 0.69 -2.53; O 149: -1.87 0.01 -2.27; O 114: -2.34 -2.03 -0.01; O 142: -2.63 -0.33 2.40; O 140: 3.22 0.89 0.56; Ga 47: -3.13 -0.75 -1.11; O 143: -3.51 0.85 -0.25; O 166: 1.50 3.23 -0.46; O 147: 0.25 1.12 3.73; O 159: 2.40 -0.34 3.02; Ga 32: 2.14 -0.97 -2.95; Ga 42: 0.70 -0.72 3.88; In 15: 2.59 2.29 -1.91", "nuclei": [{"nucleus": "²H of atom 173", "is": "an H on metal", "neighbours_(and_how_many_O_each_metal_has)": "Ga at 1.62 Å (3 O), In at 2.25 Å (5 O); nearest O at 2.54 and 2.78 Å", "C_Q_MHz": {"r²SCAN": 0.069, "LAK": 0.072, "HSE06": 0.07}, "η": {"r²SCAN": 0.19, "LAK": 0.2, "HSE06": 0.2}}, {"nucleus": "¹⁷O of atom 159", "is": "the most changed O within 4 Å", "neighbours_(and_how_many_O_each_metal_has)": "Ga at 1.94 Å (5 O), In at 2.12 Å (6 O), Ga at 2.14 Å (5 O), In at 2.25 Å (5 O)", "from_the_defect_Å": 3.74, "in_the_perfect_film": "Ga at 1.90 Å (4 O), Ga at 2.06 Å (5 O), In at 2.13 Å (5 O), In at 2.30 Å (6 O)", "moved_from_there_Å": 0.1, "in_the_perfect_film_in_r²SCAN": {"C_Q_MHz": 2.97, "η": 0.8}, "C_Q_MHz": {"r²SCAN": -2.46, "LAK": -2.36, "HSE06": -2.57}, "η": {"r²SCAN": 0.97, "LAK": 0.92, "HSE06": 0.99}}, {"nucleus": "⁷¹Ga of atom 46", "is": "the nearest metal to an H on metal", "neighbours": "O at 1.84, 1.84 and 1.85 Å; H at 1.62 Å; nearest metal Ga at 3.11 Å", "from_the_defect_Å": 1.62, "in_the_perfect_film": "O at 1.83, 1.84, 1.85 and 1.85 Å; nearest metal Ga at 3.14 Å", "moved_from_there_Å": 0.06, "in_the_perfect_film_in_r²SCAN": {"C_Q_MHz": -8.6, "η": 0.53}, "C_Q_MHz": {"r²SCAN": 8.5, "LAK": 8.4, "HSE06": 8.6}, "η": {"r²SCAN": 0.47, "LAK": 0.49, "HSE06": 0.5}}], "other_atoms_within_4_Å": {"columns": "the atom (and its neighbours), its distance from the defect in Å, C_Q in MHz in the perfect film in r²SCAN, the same here in r²SCAN, LAK and HSE06, and η here in r²SCAN", "rows": ["In 16 (5 O and 1 H, was 6 O) 2.25 119 142 142 151 0.72", "O 85 (InGa2Zn) 2.39 2.61 -1.82 -1.79 -1.87 0.53", "Ga 54 (4 O) 2.47 22.0 29.0 29.3 30.1 0.37", "O 116 (InGa2) 2.78 4.30 4.20 3.80 4.45 0.90", "O 151 (InGa2) 2.80 4.45 4.41 4.02 4.67 0.79", "O 78 (In2Ga2) 2.83 -3.53 -3.35 -3.21 -3.42 0.81", "O 149 (Ga3) 2.95 5.88 5.86 5.52 5.99 0.08", "O 114 (InGa2) 3.08 6.07 5.42 5.10 5.58 0.71", "O 142 (InGa2) 3.37 6.27 6.06 5.76 6.20 0.36", "O 140 (In2Ga) 3.39 -3.57 -3.48 -3.45 -3.52 0.47", "Ga 47 (4 O) 3.41 8.7 7.6 7.7 7.9 0.62", "O 143 (InGa2) 3.56 4.96 4.93 4.64 5.11 0.50", "O 166 (InGa2) 3.59 4.58 4.80 4.39 5.03 0.64", "O 147 (InGa2) 3.67 3.76 4.05 3.85 4.14 0.33", "Ga 32 (5 O) 3.77 -36.7 -35.0 -35.3 -36.3 0.58", "Ga 42 (5 O) 3.81 12.6 22.8 22.9 23.4 0.21", "In 15 (5 O) 3.95 -296 -308 -305 -325 0.58"]}, "run_times": ["r²SCAN ground state, with core levels and field gradients, in VASP, 2 runs (174 atoms): 623 to 726 s each on 16 vCPUs (AMD EPYC, Intel Xeon).", "LAK ground state, with core levels and field gradients, in VASP (174 atoms): 896 s on 16 vCPUs (AMD EPYC).", "HSE06 ground state, with core levels and field gradients, in VASP (174 atoms): 3,321 s on 16 vCPUs (AMD EPYC)."]}